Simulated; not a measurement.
{"formula": "CoP3", "space_group": "Im-3", "property": "the elastic constants, and the bulk, shear and Young's moduli", "method": {"name": "small strains, starting from the crystal as relaxed in vdW-DF3-opt2", "program": "VASP 6.6.1", "run_in": "vdW-DF3-opt2", "as_run": ["VASP strained the relaxed crystal, in vdW-DF3-opt2."], "in_general": "The cell is strained slightly along each independent direction, its atoms are relaxed, and the elastic constants are read from the stresses, in the ground state's own method and magnetic order. The moduli are Hill's means for a dense polycrystal at 0 K. They say how a perfect crystal gives at first, and nothing of when it yields or breaks. Our DFT code, VASP or ABINIT gives the forces and stresses, and our own scripts fit the constants to them. Outside our DFT code they also relax the atoms, and they correct VASP's stress for its cutoff."}, "notes": ["VASP strained the relaxed crystal, in vdW-DF3-opt2."], "values": {"bulk_modulus_in_GPa": 154, "shear_modulus_in_GPa": 120, "Young's_modulus_in_GPa": 285}, "structure": {"cell": {"a": 7.701}, "sites": [["Co", "8c", 0.25, 0.25, 0.25], ["P", "24g", 0, 0.1463, 0.3472]], "relaxed_in": "vdW-DF3-opt2", "starting_structure": "a measured one from the Crystallography Open Database"}, "notes_on_the_results": {"notes": ["Elastic constants in GPa (atoms relaxed under strains of about 2%): C₁₁ = 327, C₁₂ = 67.2, C₄₄ = 114.", "A polycrystal, by Hill's mean: bulk modulus 154 GPa, shear modulus 120 GPa, Young's modulus 285 GPa, Poisson's ratio 0.19."]}, "run_times": {"this_calculation": ["The learned potential PET-OMat, finite-difference Hessian to precondition DFT's relaxation, 2 runs (16 atoms): 10 s each on 4 vCPUs (Intel Xeon).", "VASP, vdW-DF3-opt2 relaxation in a fixed cell for the elastic constants, 2 runs (16 atoms, 9×9×9 k-mesh, 3 steps): 11 to 13 min each on 32 vCPUs (Intel Xeon).", "Together these used 13 vCPU-hours."]}}